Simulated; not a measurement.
{"formula": "HfZrFe2", "space_group": "Fm-3m", "property": "magnetic ordering temperature, exchange couplings and magnons", "method": {"name": "r²SCAN linear response, with a classical Monte Carlo", "program": "The DFT code and UppASD 6.0.2"}, "notes": ["The spins are turned slightly, with all the electrons free to relax, and the energy is mapped on E = −Σ J e·e over pairs of unit vectors, so a positive J favours parallel spins.", "The Curie–Weiss temperature is much rougher than an ordering temperature, and can have the wrong sign where couplings compete.", "A coupling's neighbours are the number of such pairs that an atom of its first site has, on average.", "The values leave out spin–orbit coupling.", "The remaining notes are on the crystal's structure and ground state.", "r²SCAN puts the magnetic metals Cr, Fe and Co too low in energy beside many of their compounds, so one that has been made can seem unstable, most of all where that element is among its competing phases.", "r²SCAN can give a metal moments that are too large, or that the real one lacks, and can choose the wrong order."], "caution": "Some of these results are doubtful; see the notes after them.", "structure": {"cell": {"a": 6.319}, "sites": [["Hf", "4a", 0, 0, 0], ["Zr", "4b", 0.5, 0.5, 0.5], ["Fe", "8c", 0.25, 0.25, 0.25]], "relaxed_in": "r²SCAN", "starting_structure": "a calculated one from the Materials Project"}, "values": {"neel_temperature_K": 339, "mean_field_temperature_K": 452, "curie_weiss_temperature_K": 226, "model_keeps_the_order": true, "magnon_bandwidth_meV": 389, "fastest_magnon_speed_km_per_s": 75, "slowest_magnon_speed_km_per_s": 39, "mean_spins_by_hirshfeld_partitioning_μB": {"Fe": 1.18}, "chief_couplings": [{"pair": "Fe–Fe", "distance_Å": 3.16, "neighbours": 4, "spins": "parallel", "J_meV": 19.6}, {"pair": "Fe–Fe", "distance_Å": 3.16, "neighbours": 2, "spins": "opposed", "J_meV": 7.6}, {"pair": "Fe–Fe", "distance_Å": 4.47, "neighbours": 8, "spins": "opposed", "J_meV": -3.7}, {"pair": "Fe–Fe", "distance_Å": 4.47, "neighbours": 4, "spins": "parallel", "J_meV": -1.8}, {"pair": "Fe–Fe", "distance_Å": 5.47, "neighbours": 8, "spins": "opposed", "J_meV": -4.4}, {"pair": "Fe–Fe", "distance_Å": 6.32, "neighbours": 4, "spins": "parallel", "J_meV": 8.1}, {"pair": "Fe–Fe", "distance_Å": 6.32, "neighbours": 2, "spins": "parallel", "J_meV": 2.8}, {"pair": "Fe–Fe", "distance_Å": 7.06, "neighbours": 8, "spins": "parallel", "J_meV": -0.5}, {"pair": "Fe–Fe", "distance_Å": 7.06, "neighbours": 16, "spins": "half opposed", "J_meV": 0.1}, {"pair": "Fe–Fe", "distance_Å": 9.48, "neighbours": 2, "spins": "opposed", "J_meV": -0.8}, {"pair": "Fe–Fe", "distance_Å": 9.48, "neighbours": 4, "spins": "parallel", "J_meV": 0.6}, {"pair": "Fe–Fe", "distance_Å": 9.48, "neighbours": 24, "spins": "33% opposed", "J_meV": -0.1}]}, "ground_state": {"method": "r²SCAN", "program": "dft", "energy_above_hull_meV_per_atom": 117, "magnetic_order": "antiferromagnetic"}, "notes_on_the_results": {"notes": ["In this calculation it is a metal. The spins of Fe are given the atoms' own moments, by Hirshfeld's partitioning, since the DFT code's figure for the moment that turns with each is much smaller, or of the other sign. The magnons depend on that choice, and are rough.", "All of one atom's couplings add up to: Fe +159 meV. In such a sum each counts as positive where it favours this order. The model fades them out between 12 and 24 Å, and each sum is of the faded ones, though the chief couplings are given whole. Pairs that the crystal's symmetry relates have different couplings in this order, which no Heisenberg model on a rigid lattice would give. One cause may be that the order strains the cell, so that the pairs' lengths differ from those listed by up to 0.09 Å. The couplings are therefore averaged for all but the magnons, and then add up to: Fe +117 meV. In the model, parallel spins lie 29 meV per spin above this order, with the structure held.", "In the model this order is stable against every small turn, so no spiral, canting or other order lies lower.", "Moments this small change their size as they turn, which the model leaves out, so the temperatures may be wrong by a factor of two or more. Couplings that oppose this order cancel 32% of those that favour it. The Monte Carlo's figure is sensitive to errors in that share.", "The magnons are from linear spin-wave theory without anisotropy. The higher magnons would be broadened by the electrons' spin flips. The model holds these small moments at a fixed size, so its magnons may be far off.", "The response is on a k-mesh of 864 points, with a smearing of 0.1 eV.", "A metal's distant couplings converge slowly. In our test on 142 metals of up to 16 atoms, by the force theorem, a k-mesh 1.5 times as fine, with the couplings faded out by 36 Å, changed the mean-field temperature by a median 1%. It changed those stiffnesses and magnon speeds that we would give as values by a median 3%, and one in ten by over 14%, and it reversed the order's stability against small turns in 9 of the metals.", "The remaining notes are on the crystal's structure and ground state.", "In its magnetic order, a distortion strains the crystal by up to 1.0%, which is averaged out in the structure that is given."]}, "run_times": {"this_property": ["r²SCAN single point (8 atoms, 108 k-points, spin-polarised, light settings): 13 s on 4 vCPUs (AMD EPYC).", "r²SCAN single point with exchange couplings (8 atoms, 864 k-points, spin-polarised): 17 min on 8 vCPUs (Intel Xeon).", "UppASD, classical Heisenberg Monte Carlo temperature scan with the model's ground state and spin waves (4 spins and 3,692 couplings per cell, supercells of some thousands of spins): 7.0 min on 4 vCPUs (Intel Xeon).", "Together these used 2.8 vCPU-hours."]}}